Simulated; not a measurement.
{"formula": "CuFeV4O12", "space_group": "C2", "property": "band gap and magnetic moments under pressure", "method": {"name": "r²SCAN+U (U = 2.5 eV on Fe and 1 eV on V), from cells of slightly less and more volume with the shape and atoms relaxed, at 0 K", "program": "dft", "known_error": "In our tests of r²SCAN on nine mostly stiff crystals without moments, the gap's dE/d ln V was on average 1.0 eV from the measured one and its dE/dP 7 meV per GPa, though a soft crystal's error per GPa can be many times that, and those tests say nothing of a magnet's slopes."}, "notes": ["The remaining notes are on the crystal's structure and ground state.", "r²SCAN binds monovalent Cu in oxides too weakly against divalent Cu and the metal, by about 0.1 eV for each Cu atom in our test against measurement. So it makes Cu₂O unstable against CuO and Cu, though the real one is stable.", "In our tests on oxides, the gap in r²SCAN with a U missed measured ones by 0.5 eV on average, and was about as often too wide as too narrow.", "r²SCAN+U can choose the wrong magnetic order, or give one to a crystal that really has none."], "caution": "Some of these results are doubtful; see the notes after them.", "values": {"gap_slope_with_pressure_meV_per_GPa": -6.6, "gap_slope_with_log_volume_eV": 0.45, "least_direct_gap_slope_with_log_volume_eV": 0.45, "log_moment_slope_with_log_volume": 0.03, "hydrostatic_bulk_modulus_GPa": 67.6}, "structure": {"cell": {"a": 9.907, "b": 8.884, "c": 5.794, "beta": 110.34}, "sites": [["Cu", "2a", 0, -0.0023, 0], ["Fe", "2b", 0, 0.8227, 0.5], ["V", "4c", 0.2002, 0.4965, 0.4894], ["V", "4c", 0.2062, 0.314, -0.0001], ["O", "4c", 0.1108, 0.8293, 0.8697], ["O", "4c", 0.1191, 0.9877, 0.4141], ["O", "4c", 0.1337, 0.4124, 0.1982], ["O", "4c", 0.141, 0.6744, 0.4713], ["O", "4c", 0.1451, 0.3928, 0.6984], ["O", "4c", 0.1541, 0.1384, 0.9838]], "relaxed_in": "r²SCAN+U (U = 2.5 eV on Fe and 1 eV on V)", "starting_structure": "a calculated one from the Materials Project"}, "ground_state": {"method": "r²SCAN+U", "program": "dft", "energy_above_hull_meV_per_atom": 19, "band_gap_eV": 0.45, "magnetic_order": "antiferromagnetic", "kind_of_order_is_decided_in_this_method": false}, "notes_on_the_results": {"notes": ["With 2% less and more volume (steps of 0.02 in ln V), and the shape and atoms relaxed, in the same magnetic order, the pressure changes by +1.41 and −1.30 GPa, which is a bulk modulus of 67.6 GPa. Each 1% of volume changes a by 0.26%, b by 0.43% and c by 0.28%, and the angles too.", "The r²SCAN+U gap changes by −10 meV when squeezed and by +8 meV when stretched, so dE/d ln V is 0.45 eV and dE/dP is −6.6 meV per GPa.", "The gap stays direct, so the least direct gap has nearly the same slope.", "The integral of the spin density's size, which is 0.28 μB per atom, changes by −0.07% when squeezed and by +0.06% when stretched, so d ln m/d ln V is 0.03.", "A slope of under 1 eV in the volume is within the method's error, so even its sign is unsure.", "The remaining notes are on the crystal's structure and ground state.", "The magnetic order is undecided, since the lowest states are too close to rank with confidence.", "The gap depends on the order: in r²SCAN+U and on the same k-points, another state, with a net moment of 5.0 μB per formula unit, has a gap that is 0.17 eV narrower."]}, "run_times": {"this_property": ["r²SCAN+U relaxation in a fixed cell, 9 runs (36 atoms, 84 k-points, spin-polarised): from 1.7 min (2 steps) to 4.2 min (6 steps) on 16 vCPUs (AMD EPYC), summing to 26 min.", "r²SCAN+U single point with band energies, 3 runs (36 atoms, 84 k-points, bands at 29 k-points, spin-polarised): 54 to 64 s each on 16 vCPUs (AMD EPYC), summing to 3.0 min.", "Together these used 7.8 vCPU-hours."]}}